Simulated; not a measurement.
{"material": "amorphous SiO₂/largely crystalline HfO₂ with an oxide layer of 75% Ho and 25% Ge", "family": "dipole layers between amorphous silica and largely crystalline hafnia", "design": {"dopant": "Ho", "codopant": "Ge", "share": 25}, "added_cations_1e14_per_cm2": {"Ge": 1.81, "Ho": 5.44}, "method": "Learned potentials made this structure. NEP89 quenched the two films, and PET-MAD relaxed them, and then, with every mass set to 25 u, melted the middle of the stack at 5000 K, held it at 3200 K for 4.5 ps, cooled it to 1400 K in 9 ps and then to 100 K, and relaxed it. r²SCAN in our DFT code at 500 eV (PAW, Γ point, dipole correction) then relaxed it for up to 12 steps, towards 0.12 eV/Å. Atoms tagged 0 stayed where the potentials put them, and those tagged 2 moved as one body. The undoped stacks' and crystalline oxides' values were calculated beforehand in our DFT code, with the same PAW files. A threshold shift is the vacuum step of a blank, which is the same stack with a layer of HfO₂, less this stack's. The learned potential is poor for open 4f shells, so it melted Y in place of Ho, and only the DFT relaxation tells the two apart. There Ho is trivalent, with its 4f electrons held in the core, so their levels are left out of the gap.", "check_against_measurements": "This method missed its check: for six elements, differences between mean shifts were 0.32 V off, where 0.25 was allowed and predicting no change gives 0.44. That supports a large change's direction, and not its size. The other quantities are unchecked. No measured shift was compared for Ge. No measured shift was compared for Ho.", "limits": "There is no silicon channel, gate metal or fixed charge, and the layer was put at the interface by hand. The potentials have no explicit long-range electrostatics. PET-MAD's energies favour large dipoles more than r²SCAN's do, so it probably exaggerates differences between layers. The slab's free faces can set its gap. The melt's height is fixed by an assumed volume for each oxide, which the added thickness mostly repeats.", "note": "This is one small glass. Its step scatters from glass to glass by 0.6 to 1.2 V, depending on the layer, so only the mean of many is a prediction. A state's shares are as our DFT code divides it among the atoms, and another division would give other shares.", "caution": "Some of these results are doubtful; see the notes after them.", "zero_of_the_shifts": "The blank only adds HfO₂ to HfO₂, which should shift nothing, yet its vacuum step lies 0.26 ± 0.05 V from that of the stack with no layer, for an unknown cause. So the zero of these shifts is unsure by about that much, and those from the blank were mostly more negative than the measured ones.", "threshold_shift_of_all_cells_V": {"mean": -0.332, "standard_error": 0.077, "cells": 127, "mean_from_the_stack_with_no_layer": -0.067}, "r2SCAN": {"vacuum_step_hafnia_less_silica_eV": -1.547, "slab_gap_eV": 4.161, "highest_filled_state_shares": {"O": 0.95, "Si": 0.02, "Hf": 0.01, "Ge": 0.0, "Ho": 0.02}, "lowest_empty_state_shares": {"O": 0.41, "Si": 0.0, "Hf": 0.58, "Ge": 0.0, "Ho": 0.01}, "threshold_shift_V": -0.098, "largest_force_left_eV_per_angstrom": 0.099, "dopants": {"Ge": {"effective_coordination_number": 3.95, "oxygen_bond_angstrom": 1.76, "share_of_its_oxygens_on_Si": 0.0, "share_of_its_oxygens_on_Hf": 0.88}, "Ho": {"effective_coordination_number": 5.09, "oxygen_bond_angstrom": 2.227, "share_of_its_oxygens_on_Si": 0.29, "share_of_its_oxygens_on_Hf": 0.67}}, "Si_O_Si_bridges": 42, "oxygens_on_one_Si": 12, "O_O_bonds": 0}, "structure_from_the_learned_potentials": {"cell_angstrom": [10.5, 10.5, 29.0], "elements": "O Si Si O O Si Si O O Si O O Si O O O O O Si O O O O O O O O O Si O O Si O O O Si Si O O O Si O O O Si O O Si O O Si Si Si O Si O O O O Si O O Si Si Si O Si Si O O O O O O Hf O Hf Hf O O O O Hf Hf O Hf O O O O O O Hf Hf O O Hf Hf O O Hf O O Hf Hf O O O O Hf Hf O O Hf O O Hf O O O O O Hf O O Hf O Hf O Hf O O O O Hf O O O Hf O O O O Hf O O Ge O O O O O Ho O Ho Ho Ho O O O Ho O Ho Ge O", "tags": "011101000001011010001111010101010000000011110111101000111001010111011001112211222121221112221211221122122221111211211122121212111222221211221121111111111111111111111", "positions_angstrom": [[0.079, 10.281, 7.591], [0.157, 9.498, 16.499], [7.208, 5.588, 10.779], [1.027, 3.676, 9.765], [1.404, 2.57, 7.387], [6.507, 3.067, 9.05], [5.028, 10.358, 6.955], [2.867, 2.865, 5.277], [10.083, 4.404, 7.61], [9.795, 4.608, 5.999], [2.537, 8.238, 8.359], [6.977, 1.873, 10.125], [1.362, 2.436, 5.765], [0.709, 9.6, 12.086], [4.778, 0.385, 10.925], [9.0, 10.304, 5.431], [7.905, 6.838, 10.022], [5.268, 10.115, 8.534], [1.043, 3.939, 8.187], [8.203, 4.44, 5.648], [6.715, 9.201, 10.578], [5.757, 6.128, 11.359], [1.446, 1.505, 11.205], [8.806, 9.061, 9.009], [4.459, 1.349, 6.651], [1.262, 9.724, 9.634], [0.972, 0.906, 5.375], [4.402, 8.223, 10.303], [0.024, 10.211, 5.953], [0.171, 3.628, 12.314], [4.045, 9.175, 6.422], [5.441, 1.89, 10.849], [6.815, 3.069, 7.431], [0.403, 8.743, 5.432], [2.076, 5.134, 7.792], [9.358, 0.05, 8.643], [3.682, 5.298, 8.014], [0.218, 3.483, 5.238], [10.279, 6.094, 5.549], [7.656, 1.917, 5.312], [4.312, 6.662, 10.787], [3.625, 7.761, 14.418], [7.886, 5.215, 12.212], [2.738, 3.651, 11.869], [0.621, 7.326, 6.172], [3.928, 5.645, 9.587], [5.256, 2.608, 12.265], [5.236, 9.593, 10.063], [8.942, 8.597, 11.654], [2.228, 7.192, 5.961], [0.033, 8.071, 11.804], [4.264, 2.882, 6.123], [7.805, 0.562, 6.177], [8.265, 0.832, 7.722], [0.687, 0.187, 10.781], [4.94, 2.83, 9.56], [7.086, 4.47, 9.638], [6.435, 10.212, 6.172], [4.238, 3.925, 7.38], [3.352, 6.336, 13.675], [4.31, 6.599, 7.26], [0.562, 7.465, 10.367], [3.308, 7.849, 6.97], [1.322, 3.16, 11.297], [1.047, 8.217, 8.975], [9.786, 0.702, 10.06], [7.058, 3.302, 5.86], [8.062, 8.412, 10.28], [6.594, 4.23, 18.202], [5.545, 3.432, 5.243], [0.199, 7.421, 7.756], [1.702, 9.95, 16.229], [2.731, 3.513, 15.858], [2.072, 5.479, 14.1], [4.253, 3.732, 22.236], [0.371, 3.734, 23.71], [8.07, 0.554, 17.643], [6.249, 9.201, 19.681], [5.668, 5.486, 21.753], [3.139, 5.481, 21.948], [2.813, 0.23, 23.759], [7.839, 4.723, 15.167], [6.917, 1.981, 23.336], [8.357, 7.284, 18.157], [8.39, 5.482, 21.948], [6.918, 8.98, 23.336], [1.456, 2.311, 18.006], [7.222, 9.965, 16.044], [5.313, 9.335, 18.042], [8.062, 7.23, 23.76], [5.622, 3.734, 23.708], [5.666, 1.984, 21.751], [0.26, 5.529, 19.533], [1.668, 8.979, 23.338], [9.202, 5.394, 18.169], [8.023, 9.204, 18.649], [1.667, 5.48, 23.339], [4.254, 7.232, 22.237], [6.766, 7.468, 14.15], [1.698, 7.187, 19.588], [1.667, 1.981, 23.336], [0.372, 0.234, 23.71], [6.966, 0.775, 19.389], [9.505, 3.732, 22.236], [9.504, 7.233, 22.236], [0.371, 7.236, 23.712], [0.417, 1.985, 21.753], [2.984, 1.304, 13.688], [9.72, 0.148, 20.129], [8.344, 3.848, 17.001], [5.678, 5.506, 19.557], [3.14, 8.98, 21.948], [4.538, 1.885, 17.837], [5.383, 1.92, 19.634], [8.063, 0.23, 23.759], [10.198, 3.705, 20.151], [3.705, 3.052, 13.514], [4.404, 7.235, 20.054], [2.812, 7.228, 23.761], [3.139, 1.983, 21.947], [4.664, 3.781, 20.144], [8.389, 8.982, 21.948], [6.695, 5.57, 13.806], [2.813, 3.731, 23.762], [9.674, 7.236, 20.071], [9.503, 0.232, 22.235], [4.472, 0.227, 20.114], [0.147, 1.834, 19.419], [6.984, 6.983, 16.872], [4.253, 0.232, 22.235], [5.621, 0.236, 23.709], [0.418, 5.486, 21.754], [8.39, 1.983, 21.946], [5.621, 7.235, 23.712], [0.381, 9.002, 19.62], [0.418, 8.985, 21.752], [1.661, 10.406, 19.236], [4.475, 10.256, 15.522], [6.918, 5.48, 23.338], [5.668, 8.985, 21.753], [6.945, 7.117, 19.644], [4.244, 5.667, 18.086], [8.063, 3.73, 23.761], [6.081, 0.984, 15.093], [1.508, 5.033, 18.051], [10.5, 7.068, 13.011], [3.212, 7.025, 18.69], [3.258, 8.121, 17.384], [10.382, 8.302, 17.651], [10.316, 3.907, 16.015], [4.66, 5.316, 13.997], [9.981, 0.268, 17.251], [8.16, 9.159, 14.004], [5.231, 2.834, 14.943], [5.347, 8.216, 16.106], [10.496, 5.028, 13.839], [4.673, 3.766, 16.798], [7.005, 0.373, 13.546], [10.017, 9.132, 15.084], [9.042, 2.363, 18.284], [3.319, 10.45, 17.778], [7.318, 2.072, 16.43], [2.641, 9.83, 14.29], [1.345, 3.684, 16.9], [3.318, 6.644, 12.051]]}, "structure_after_r2SCAN": {"cell_angstrom": [10.5, 10.5, 29.0], "elements": "O Si Si O O Si Si O O Si O O Si O O O O O Si O O O O O O O O O Si O O Si O O O Si Si O O O Si O O O Si O O Si O O Si Si Si O Si O O O O Si O O Si Si Si O Si Si O O O O O O Hf O Hf Hf O O O O Hf Hf O Hf O O O O O O Hf Hf O O Hf Hf O O Hf O O Hf Hf O O O O Hf Hf O O Hf O O Hf O O O O O Hf O O Hf O Hf O Hf O O O O Hf O O O Hf O O O O Hf O O Ge O O O O O Ho O Ho Ho Ho O O O Ho O Ho Ge O", "tags": "011101000001011010001111010101010000000011110111101000111001010111011001112211222121221112221211221122122221111211211122121212111222221211221121111111111111111111111", "positions_angstrom": [[0.079, 10.281, 7.591], [0.273, 9.434, 16.117], [7.207, 5.586, 10.677], [1.003, 3.655, 9.749], [1.404, 2.57, 7.387], [6.479, 3.041, 9.022], [5.028, 10.358, 6.955], [2.867, 2.865, 5.277], [10.083, 4.404, 7.61], [9.795, 4.608, 5.999], [2.537, 8.238, 8.359], [7.0, 1.878, 10.095], [1.362, 2.436, 5.765], [0.756, 9.56, 12.049], [4.804, 0.361, 10.94], [9.0, 10.304, 5.431], [7.871, 6.833, 9.893], [5.268, 10.115, 8.534], [1.043, 3.939, 8.187], [8.203, 4.44, 5.648], [6.745, 9.186, 10.552], [5.779, 6.113, 11.331], [1.485, 1.463, 11.157], [8.804, 9.049, 8.935], [4.459, 1.349, 6.651], [1.23, 9.699, 9.605], [0.972, 0.906, 5.375], [4.42, 8.215, 10.303], [0.024, 10.211, 5.953], [0.167, 3.533, 12.266], [4.045, 9.175, 6.422], [5.469, 1.866, 10.815], [6.815, 3.069, 7.431], [0.403, 8.743, 5.432], [2.076, 5.134, 7.792], [9.358, 0.05, 8.643], [3.682, 5.298, 8.014], [0.218, 3.483, 5.238], [10.279, 6.094, 5.549], [7.656, 1.917, 5.312], [4.329, 6.645, 10.756], [3.648, 7.787, 14.2], [7.952, 5.206, 12.06], [2.743, 3.652, 11.781], [0.621, 7.326, 6.172], [3.965, 5.62, 9.57], [5.313, 2.699, 12.158], [5.259, 9.582, 10.056], [8.994, 8.555, 11.538], [2.228, 7.192, 5.961], [0.074, 8.029, 11.756], [4.264, 2.882, 6.123], [7.805, 0.562, 6.177], [8.265, 0.832, 7.722], [0.688, 0.163, 10.757], [4.922, 2.737, 9.497], [7.004, 4.478, 9.556], [6.435, 10.212, 6.172], [4.238, 3.925, 7.38], [3.332, 6.319, 13.587], [4.31, 6.599, 7.26], [0.612, 7.412, 10.339], [3.308, 7.849, 6.97], [1.331, 3.117, 11.256], [1.053, 8.191, 8.962], [9.766, 0.669, 10.083], [7.058, 3.302, 5.86], [8.071, 8.389, 10.192], [6.774, 4.151, 17.791], [5.545, 3.432, 5.243], [0.199, 7.421, 7.756], [1.806, 9.872, 15.805], [2.933, 3.415, 15.49], [2.054, 5.471, 14.024], [4.473, 3.603, 21.796], [0.591, 3.606, 23.271], [8.222, 0.456, 17.235], [6.421, 9.064, 19.24], [5.888, 5.358, 21.313], [3.359, 5.353, 21.508], [3.033, 0.102, 23.319], [8.161, 4.744, 14.821], [7.137, 1.852, 22.897], [8.517, 7.167, 17.692], [8.61, 5.353, 21.509], [7.138, 8.852, 22.897], [1.683, 2.154, 17.583], [7.24, 9.928, 15.666], [5.449, 9.23, 17.642], [8.282, 7.102, 23.32], [5.842, 3.606, 23.268], [5.886, 1.856, 21.311], [0.441, 5.405, 19.1], [1.888, 8.851, 22.898], [9.394, 5.297, 17.737], [8.181, 9.083, 18.179], [1.888, 5.352, 22.899], [4.474, 7.103, 21.798], [6.801, 7.443, 13.85], [1.883, 7.062, 19.178], [1.887, 1.852, 22.897], [0.592, 0.106, 23.27], [7.142, 0.65, 18.967], [9.725, 3.603, 21.797], [9.724, 7.105, 21.797], [0.591, 7.108, 23.273], [0.637, 1.857, 21.313], [3.188, 1.33, 13.53], [9.894, 0.012, 19.71], [8.524, 3.721, 16.615], [5.874, 5.417, 19.143], [3.36, 8.852, 21.509], [4.765, 1.733, 17.393], [5.558, 1.779, 19.212], [8.283, 0.102, 23.319], [10.417, 3.571, 19.702], [3.741, 3.137, 13.42], [4.613, 7.157, 19.635], [3.032, 7.1, 23.321], [3.359, 1.855, 21.508], [4.855, 3.658, 19.682], [8.609, 8.854, 21.508], [6.748, 5.527, 13.646], [3.034, 3.602, 23.322], [9.863, 7.121, 19.637], [9.723, 0.104, 21.795], [4.648, 0.103, 19.687], [0.327, 1.673, 18.968], [7.088, 6.885, 16.463], [4.473, 0.104, 21.796], [5.841, 0.107, 23.269], [0.639, 5.358, 21.314], [8.61, 1.854, 21.507], [5.841, 7.106, 23.272], [0.555, 8.878, 19.181], [0.638, 8.856, 21.313], [1.839, 10.283, 18.823], [4.551, 10.194, 15.192], [7.138, 5.352, 22.898], [5.888, 8.856, 21.314], [7.15, 6.995, 19.214], [4.431, 5.621, 17.679], [8.284, 3.602, 23.321], [6.112, 0.995, 14.765], [1.717, 4.892, 17.651], [10.514, 7.032, 12.953], [3.396, 6.96, 18.289], [3.383, 8.071, 17.002], [10.549, 8.178, 17.204], [10.494, 3.715, 15.68], [4.683, 5.369, 13.94], [10.175, 0.178, 16.99], [8.125, 9.175, 13.703], [5.47, 2.955, 14.695], [5.421, 8.168, 15.719], [10.423, 4.987, 13.71], [4.811, 3.701, 16.549], [6.972, 0.372, 13.2], [9.957, 9.198, 14.776], [9.187, 2.256, 17.911], [3.466, 10.358, 17.348], [7.53, 1.989, 16.004], [2.757, 9.834, 13.91], [1.534, 3.55, 16.518], [3.281, 6.572, 11.957]]}, "notes_on_the_results": {"known_limit": "Where our DFT code holds a lanthanide's 4f shell in the core, it uses pslibrary's PAW files with an added f projector. That projector was set by agreement with VASP, so a repeat in VASP isn't wholly independent. "}, "run_times": ["melt and quench of 2 cells with the learned potential PET-MAD, 64 runs (165 atoms): 2,125 to 6,753 s each on 4 vCPUs (AMD EPYC, Intel Xeon).", "r²SCAN relaxation in our DFT code, 128 runs (165 atoms): 125 to 867 s each on 16 vCPUs (AMD EPYC, Intel Xeon).", "HSE06 single point in our DFT code, 4 runs (165 atoms): 452 to 1,089 s each on 16 vCPUs (AMD EPYC, Intel Xeon)."]}